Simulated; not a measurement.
{"formula": "Cs2Rb3KBr6", "space_group": "C2/m", "property": "Bader charges", "method": {"name": "r²SCAN+rVV10, with Bader's analysis of the density", "program": "our DFT code", "known_error": "In our tests on over 100 crystals, our DFT code's and VASP's mean charges of an element differed by 0.01 e in the median, and by about 0.3 e at most, in perchlorates, where our DFT code's match a calculation with all the electrons."}, "notes": ["A Bader charge is not an oxidation state: in a salt it's usually smaller, and in an alloy it also counts how the atoms share the space.", "Our own script averages the atoms' charges, and gives any maximum of the density on a bond between two like atoms of a non-metal or metalloid to those atoms.", "The remaining notes are on the crystal's structure and ground state.", "The gap of a halide in r²SCAN+rVV10 is typically 25 to 35% too narrow, by our tests."], "structure": {"cell": {"a": 21.357, "b": 4.888, "c": 9.842, "beta": 103.31}, "sites": [["Cs", "4i", 0.3346, 0, 0.1666], ["Rb", "2a", 0, 0, 0], ["Rb", "4i", 0.3318, 0, 0.6619], ["K", "2c", 0, 0, 0.5], ["Br", "4i", 0.163, 0, 0.0956], ["Br", "4i", 0.1626, 0, 0.5723], ["Br", "4i", 0.4956, 0, 0.7384]], "relaxed_in": "r²SCAN+rVV10", "starting_structure": "a calculated one from the Alexandria database"}, "values": {"mean_charges_e": {"Cs": 0.82, "Rb": 0.84, "K": 0.86, "Br": -0.84}, "mean_basin_volumes_Å3": {"Cs": 39.8, "Rb": 29.9, "K": 24.0, "Br": 49.0}}, "ground_state": {"method": "r²SCAN+rVV10", "program": "our DFT code", "energy_above_hull_meV_per_atom": 26, "magnetic_order": "none"}, "notes_on_the_results": {"notes": ["The basins leave out 3% of the cell, where the density is under 0.001 electrons per bohr³."]}, "run_times": {"this_property": ["Our DFT code, r²SCAN+rVV10 single point with Bader charges (12 atoms, 96 k-points): 12 s on 16 vCPUs (Intel Xeon)."]}}